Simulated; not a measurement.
{"film": "amorphous In–Ga–Zn oxide (In:Ga:Zn = 1:1:2)", "defect": "an oxygen vacancy", "method": "Plane-wave PAW DFT in VASP 6.6.1, with the potentials In_d, Ga_d_GW, Zn, O and H, at 450 eV, in a periodic amorphous cell of about 72 metal atoms, made self-consistent at the one k-point (¼, ¼, ¼). Each run begins with a rough one in PBEsol, which in a charged cell gives a BRMIX warning, as it starts from neutral atoms. Every run is a single point at a structure that r²SCAN relaxed in our DFT code, in a cell that a learned potential had quenched. A defect's structure is a minimum from a search about one site. It needn't be the lowest there, nor its charge the stable one. The cell has one defect for about 100 O, and a uniform background cancels any charge. Its O are matched to the perfect film's by the least movement, which also names any vacant site, and a distance from the defect is from the nearest of that site and its H. r²SCAN and LAK are meta-GGAs, and HSE06 is a screened hybrid. A quadrupole coupling, as NMR sees it, is C_Q = eQV_zz/h, where V_zz is the largest principal value in size of the electric field gradient at the nucleus, with the atoms at rest and no spin. η is that tensor's asymmetry, from 0 to 1, and near 1 the sign of C_Q means little. Q is 2.85783 for ²H, −25.58 for ¹⁷O, 772 for ¹¹⁵In, 107 for ⁷¹Ga and 122 for ⁶⁷Zn, in mb (Pyykkö, Mol. Phys. 116, 1328, 2018), the last good to 8%. The cores are frozen, so their polarisation is left out. The atoms described are any H, any hydroxyl's O, the nearest metal to any H on metal and, where electrons are trapped, the nearby metal or pair of metals whose spheres gain most s electrons in r²SCAN. Beside an H, those must also match the metals that hold the electrons in our DFT code. If that leaves no O or no metal, the most changed one is added, which is that within 4 Å whose 1s level the defect moves most, up or down. In, Ga and Zn count as bonded to O within 2.65, 2.35 and 2.5 Å, and to H within 2.45, 2.2 and 2.25, and H to O within 1.3.", "film's_making": "The film is modelled by 8 cubic, periodic and stoichiometric cells of 162 atoms, with no surface and no hydrogen of their own. A learned potential cooled each from a melt, at 30 K/ps from 1,900 to 700 K, at no pressure. Most compositions were cooled more slowly, but those like this one then tend to crystallise. r²SCAN relaxed the cells to zero pressure, though a cube keeps a shear stress of about 1 GPa, and aged them: it put a vacancy (neutral, and +2) or a proton at each O, or a hydride beside each metal atom, relaxed, undid that and relaxed again, and kept any form that was over 0.04 eV lower with no O–O or metal–metal bond. A wider search can still find lower ones. A sputtered or ALD film isn't made so, and its structure may differ.", "known_errors": "Against PySCF's r²SCAN with all electrons in 11 small molecules, the gradients at In, Ga and Zn were on average 10 to 12% too small with the usual potentials, and 2 to 4% with semicore ones, which free the next s and p shells. With either they were about 4% too small at O, and 3% too large at H. In four cells of amorphous InGaZnO₄, semicore potentials raised In's by 10%, Ga's by 9% and Zn's by 4%. No value here is corrected for that. In five defects' cells with the usual potentials, a cutoff of 600 eV or four k-points moved an element's in r²SCAN by under 1% on average. No larger cell was tried, and no second code has repeated a film.", "lab_check": "Against seven measured couplings of Zn, Ga and O in crystalline oxides and hydroxides, r²SCAN's median miss was 20%, which misses our bar of 15%, LAK's 20% and HSE06's 18%. r²SCAN's were 20 to 26% too small at three Ga, 43% at the one Zn, and up to 17% too large at three O. With semicore potentials, which we tried afterwards, its median miss was 18%. We found none at In or H, or in a film.", "series": "Quadrupole couplings: oxygen vacancies in amorphous In–Ga–Zn oxide (In:Ga:Zn = 1:1:2)", "cell": {"name": "cell 8, site 121", "atoms_with_no_defect": "In18 Ga18 Zn36 O90", "side_Å": 12.73, "film's_density_g/cm³": 5.67}, "charge": "+2", "metals_about_the_vacant_site_in_the_perfect_film": "In2Zn2", "atoms_within_4_Å_of_the_defect_or_described_below,_by_their_numbers_in_this_cell,_xyz_in_Å": "the vacant site: 0.00 0.00 0.00; O 82: -2.05 1.04 -0.17; Zn 54: 1.31 -1.65 0.97; In 4: -1.95 -0.71 1.07; In 2: -0.26 -1.20 -2.00; O 98: 1.46 -0.05 -2.06; Zn 37: 0.31 2.53 -1.08; O 150: -1.85 -1.95 -0.71; O 141: -0.37 -2.19 1.75; O 115: 0.82 -2.73 -0.66; O 149: -1.52 0.86 2.44; O 158: 2.86 -0.68 0.89; O 140: 2.05 2.47 -0.16; Zn 59: -1.75 2.46 1.14; Zn 55: 0.20 0.87 3.28; O 136: -0.26 2.13 -2.85; O 135: -1.94 -0.43 -3.03; In 16: 3.54 0.99 -0.22; O 97: -0.26 3.66 0.45; O 109: 1.68 1.97 2.84; In 12: -0.92 -3.79 0.10", "about_this_form": ["A wider search in r²SCAN has since found a lower form at this site and charge."], "nuclei": [{"nucleus": "¹⁷O of atom 82", "is": "the most changed O within 4 Å", "neighbours_(and_how_many_O_each_metal_has)": "Zn at 1.89 Å (4 O), Zn at 1.96 Å (4 O), In at 2.14 Å (5 O)", "from_the_defect_Å": 2.31, "in_the_perfect_film": "Zn at 1.82 Å (4 O), Zn at 1.91 Å (4 O), In at 2.14 Å (6 O)", "moved_from_there_Å": 0.42, "in_the_perfect_film_in_r²SCAN": {"C_Q_MHz": 3.82, "η": 0.34}, "C_Q_MHz": {"r²SCAN": 3.38, "LAK": 3.18, "HSE06": 3.51}, "η": {"r²SCAN": 0.28, "LAK": 0.27, "HSE06": 0.33}}, {"nucleus": "⁶⁷Zn of atom 54", "is": "the most changed metal within 4 Å", "neighbours": "O at 1.83, 1.93 and 2.02 Å; nearest metal In at 3.19 Å", "from_the_defect_Å": 2.32, "in_the_perfect_film": "O at 1.87, 1.99, 2.03 and 2.07 Å; nearest metal In at 3.03 Å", "moved_from_there_Å": 0.33, "in_the_perfect_film_in_r²SCAN": {"C_Q_MHz": -24.5, "η": 0.53}, "C_Q_MHz": {"r²SCAN": 50.5, "LAK": 51.1, "HSE06": 51.1}, "η": {"r²SCAN": 0.71, "LAK": 0.69, "HSE06": 0.79}}], "other_atoms_within_4_Å": {"columns": "the atom (and its neighbours), its distance from the defect in Å, C_Q in MHz in the perfect film in r²SCAN, the same here in r²SCAN, LAK and HSE06, and η here in r²SCAN", "rows": ["In 4 (5 O, was 6 O) 2.33 175 248 245 262 0.37", "In 2 (5 O, was 6 O) 2.34 139 -226 -224 -243 0.62", "O 98 (InZn2) 2.53 -2.79 -3.92 -3.70 -4.13 0.40", "Zn 37 (4 O) 2.76 18.1 34.3 35.0 35.3 0.87", "O 150 (In3Zn) 2.78 -1.41 0.71 0.75 0.70 0.64", "O 141 (In3Zn) 2.83 1.98 1.95 1.87 1.98 0.48", "O 115 (In2GaZn) 2.93 2.48 -2.04 -1.94 -2.11 0.78", "O 149 (InZn3) 3.00 -0.80 1.00 0.95 1.03 0.78", "O 158 (InZn2) 3.07 4.97 5.50 5.18 5.68 0.53", "O 140 (In2Zn2) 3.22 -2.17 1.80 1.71 1.90 0.59", "Zn 59 (4 O) 3.23 -21.9 22.9 23.3 -23.6 0.99", "Zn 55 (4 O) 3.40 30.0 28.2 28.9 28.8 0.57", "O 136 (InGaZn2) 3.57 3.82 3.86 3.74 3.85 0.79", "O 135 (In2Zn) 3.62 3.78 4.04 3.74 4.26 0.75", "In 16 (5 O) 3.68 242 176 174 186 0.83", "O 97 (In2Zn2) 3.70 3.43 2.86 2.81 2.93 0.71", "O 109 (In2Zn) 3.84 5.54 5.61 5.13 5.91 0.36", "In 12 (6 O) 3.90 -153 -180 -179 -189 0.78"]}, "run_times": ["r²SCAN ground state, with core levels and field gradients, in VASP, 2 runs (161 to 162 atoms): 625 to 724 s each on 16 vCPUs (AMD EPYC).", "LAK ground state, with core levels and field gradients, in VASP (161 atoms): 596 s on 16 vCPUs (AMD EPYC).", "HSE06 ground state, with core levels and field gradients, in VASP (161 atoms): 2,238 s on 16 vCPUs (Intel Xeon)."]}